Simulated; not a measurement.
{"formula": "SnGeO4", "space_group": "Cmmm", "property": "point defect", "of": {"defect": "Ge on Sn's site"}, "method": {"name": "DD-RSH-CAM supercell at one k-point, with the atoms held where r²SCAN left them after a search in PBEsol, and corrected for its size", "program": "VASP 6.6.1, with our DFT code for the band gap and the permittivities, and pydefect 0.10.1 for the correction", "known_error": "This sort of defect wasn't checked systematically, but donors' levels deeper than 0.1 eV were 0.4 eV from measured ones on average, and anion vacancies' 0.2 eV."}, "notes": ["Charges from +2 to −2 were calculated, in a supercell of 78 atoms whose images lie 9.7 Å apart. There, at one mean-value k-point, away from Γ, VASP relaxed 13 defect structures with PBEsol, and then, with r²SCAN, the best at each charge that the defect held. A relaxation stops, often at its first step in the second functional, once it is predicted to gain under 4 meV more in the first or 8 meV in the second, and that gain is counted. One that runs out of steps may have up to 50 meV left. The size correction (after Kumagai and Oba) uses a static permittivity of 11.7 to 13.8 by axis.", "An electron that might trap itself beside it wasn't sought. Only the nearest neighbours are listed, so longer bonds may be left out.", "In our tests on nine oxides of Zn, Cd or main-group metals, DD-RSH-CAM's gap was always wider than the measured one, by 0.7 eV on average. So this gap may be too wide, and levels may lie nearer one edge or both than is given.", "The remaining notes are on the crystal's structure and ground state.", "The gap of an oxide of Zn, Cd, In or tetravalent Sn in r²SCAN is often half the real one."], "caution": "Some of these results are doubtful; see the notes after them.", "structure": {"cell": {"a": 6.428, "b": 6.545, "c": 3.043}, "sites": [["Sn", "2a", 0, 0, 0], ["Ge", "2c", 0.5, 0, 0.5], ["O", "4h", 0.2084, 0, 0.5], ["O", "4i", 0, 0.3166, 0]], "relaxed_in": "r²SCAN", "starting_structure": "a calculated one from the Open Quantum Materials Database"}, "values": {"host_band_gap_eV": 4.27, "stable_charges": [1, 0], "transition_levels": [{"charges": "+1/0", "above_valence_band_eV": 1.7, "below_conduction_band_eV": 2.57}]}, "ground_state": {"method": "r²SCAN", "program": "our DFT code", "energy_above_hull_meV_per_atom": 51, "magnetic_order": "none"}, "notes_on_the_results": {"notes": ["VASP then ran DD-RSH-CAM on two of the defect's structures and on the perfect cell, with the atoms held. Those are the states that were stable in r²SCAN or might become so, and the hybrid hasn't tested any other charge. The valence-band top is the perfect cell's highest level, moved by r²SCAN's step from its k-point to the true top, and the gap of 4.3 eV is DD-RSH-CAM's by our DFT code. These values leave out spin–orbit coupling, which hardly changes the ground state's gap. DD-RSH-CAM's share of exact exchange falls from 100% at short range to 24% at long range, which is the inverse of the crystal's electronic permittivity, and is half way between at 0.3 Å.", "As the Fermi level rises through the gap, the defect's charge goes from +1 to 0. (+1/0) lies 1.70 eV above the valence-band top and 2.57 eV below the conduction-band bottom. No negative state was found to be stable in the gap.", "Counting from the valence-band top, the study from r²SCAN's energies, in HSE06's gap of 3.0 eV, has (+1/0) at 0.58 eV. That puts (+1/0) 2.39 eV below HSE06's conduction-band bottom. That study's energy at a charge of +1 isn't plain r²SCAN's, whose self-interaction tends to spread a carrier. The trapped hole's energy is taken from its orbital, as calculated in the same structure without that carrier.", "At a charge of 0, it has 6 O at 1.91 to 1.97 Å, where Sn had 6 O at 2.03 to 2.07 Å. At a charge of +1, with one unpaired electron and 86% of the atoms' spin on one O, it has 6 O at 1.86 to 2.10 Å, where Sn had 6 O at 2.03 to 2.07 Å.", "At a charge of +1, DD-RSH-CAM leaves a force of 0.9 eV/Å, net of any in the perfect cell, on an atom, so that state might gain up to some tenths of an eV by relaxing. With self-interaction taken out, the study in r²SCAN traps a hole 0.58 eV from the valence-band top, at a charge of +1. Methods can differ by half an eV or more on such a carrier, even on one structure."]}, "run_times": {"this_property": ["Our DFT code, r²SCAN DFPT permittivity and Born charges with their ground state (6 atoms, 216 k-points, further k-points of its own for the field's response): 43 s on 4 vCPUs (Intel Xeon 6975P-C).", "Our DFT code, RPA@r²SCAN dielectric matrix at one q-point with its ground state (6 atoms, 8 k-points, 575 empty bands, 150 eV screening cutoff): 9 s on 4 vCPUs (Intel Xeon).", "Our DFT code, DD-RSH-CAM single point (6 atoms, 128 k-points): 10 s on 16 vCPUs (AMD EPYC).", "Our DFT code, r²SCAN single point (6 atoms, 128 k-points): 4 s on 4 vCPUs (Intel Xeon 6975P-C).", "Our DFT code, HSE06 single point (6 atoms, 128 k-points): 8 s on 16 vCPUs (Intel Xeon).", "Our DFT code, r²SCAN single point with band energies (6 atoms, 432 k-points, bands at 4 k-points): 6 s on 4 vCPUs (Intel Xeon 6975P-C).", "Our DFT code, r²SCAN DFPT Γ-point phonons, permittivity and Born charges with their ground state (6 atoms, 216 k-points, further k-points of its own for the field's response): 48 s on 4 vCPUs (Intel Xeon 6975P-C).", "pydefect, finite-size charge corrections, 17 runs: 2 to 3 s each on 4 vCPUs, summing to 40 s.", "Its runs, timed or not, include those on the perfect crystal, and the semilocal search for the defect's structures."]}}